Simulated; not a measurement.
{"formula": "PaO2Cl", "space_group": "Cmcm", "property": "refractive index and optical absorption", "method": {"name": "r²SCAN with spin–orbit coupling, by independent particles, with the shift that would give HSE06's gap without the coupling, and without excitons, local fields or phonons", "program": "dft", "known_error": "In our tests it missed 15 measured gaps of compounds of Tl, Pb or Bi by 0.4 eV on average, mostly too low, and eight refractive indices were 4% too high."}, "notes": ["Each transition is smeared by 0.1 eV, which limits how well an onset is placed.", "Local fields would lower the index and the absorption most for light polarised perpendicular to its layers. In our tests on four layered semiconductors, that index less the one within the layers was 0.2 to 0.6 too high, so a large birefringence may be half the real one, and a small one many times too small or of the wrong sign. r²SCAN misplaces the f levels of Pa, so the transitions from or to them are unreliable.", "The remaining notes are on the crystal's structure and ground state.", "Few compounds of Pa have been made, so a missing competing phase is likelier than usual.", "Where empty 5f levels set the gap, that in r²SCAN+rVV10 can be far narrower than a hybrid functional's, and we haven't tested it against measurement.", "With spin–orbit coupling a gap in r²SCAN+rVV10 is usually too narrow, so it needn't be nearer the real one than the gap without."], "structure": {"cell": {"a": 4.166, "b": 18.718, "c": 4.006}, "sites": [["Pa", "4c", 0, 0.0855, 0.25], ["O", "4c", 0, 0.5863, 0.25], ["O", "4c", 0, 0.962, 0.25], ["Cl", "4c", 0, 0.8076, 0.25]], "relaxed_in": "r²SCAN+rVV10", "starting_structure": "a guess, made by putting other elements into another crystal's structure, and relaxing or resizing it with learned potentials"}, "values": {"refractive_index_at_long_wavelengths": 2.0, "electronic_permittivity": 4.0, "refractive_index_at_589_nm": 2.05, "refractive_index_at_589_nm_by_polarisation": {"along a": 2.04, "along b": 2.0, "along c": 2.12}, "birefringence_at_long_wavelengths": 0.101, "birefringence_at_589_nm": 0.113, "abbe_number": 26, "onset_of_direct_absorption_at_1_per_μm_eV": 4.17, "onset_above_band_gap_eV": 0.28, "onset_of_direct_absorption_at_10_per_μm_eV": 4.41, "direct_absorption_at_589_nm_per_μm": 0, "efficiency_of_an_ideal_solar_cell_0.5_μm_thick_by_direct_absorption_percent": 0.0}, "ground_state": {"method": "r²SCAN+rVV10", "program": "dft", "energy_above_hull_meV_per_atom": 0, "magnetic_order": "none"}, "notes_on_the_results": {"notes": ["Every transition is moved up by 1.38 eV, which without the coupling would make the least direct gap 4.41 eV, as in HSE06. The coupling narrows r²SCAN's least direct gap by 0.40 eV, to 2.64 eV, which the shift makes 4.01 eV. It narrows r²SCAN's band gap by 0.46 eV, and the same change turns the 4.36 eV in HSE06 into 3.90 eV.", "Some polarisation reaches 1 per μm at 4.15 eV, and at 4.79 eV all of them do, a spread of 0.64 eV. By axis, it is first reached at 4.79 eV along a, 4.17 eV along b and 4.15 eV along c.", "Up to 11 eV, the mean ε₂, smoothed by 0.1 eV, has peaks of 1.8 at 4.6 eV, 3.7 at 6.0 eV and 3.7 at 8.0 eV.", "Without the coupling, by the same functional and shift, absorption would reach 1 per μm at 4.56 eV, which is 0.20 eV above its band gap of 4.36 eV; the spread between polarisations would be 0.41 eV; the index at 589 nm would be 2.06; the Abbe number would be 25.8; a film's efficiency would be 0.0%."]}, "run_times": {"this_property": ["r²SCAN single point, 2 runs (8 atoms): 4 s (60 k-points) and 8 s (270 k-points) on 4 vCPUs (AMD EPYC).", "r²SCAN single point with band energies, 2 runs (8 atoms, 60 k-points): 6 s (bands at 28 k-points) and 8 s (bands at 91 k-points) on 4 vCPUs (AMD EPYC).", "HSE06 single point with band energies (8 atoms, 60 k-points, bands at 6 k-points): 61 s on 16 vCPUs (AMD EPYC).", "r²SCAN+SOC single point with band energies (8 atoms, 60 k-points, with a search for the band edges over many further k-points): 13 s on 16 vCPUs (AMD EPYC).", "r²SCAN+SOC single point with independent-particle optics (8 atoms, 140 k-points, 8,960-point k-mesh for the optics, 110 empty bands): 26 min on 32 vCPUs (Intel Xeon).", "r²SCAN single point with independent-particle optics (8 atoms, 140 k-points, 8,960-point k-mesh for the optics, 87 bands): 50 s on 16 vCPUs (AMD EPYC).", "r²SCAN single point with independent-particle optics (8 atoms, 100 k-points, 87 bands, k·p interpolation between the k-points): 43 s on 4 vCPUs (AMD EPYC).", "Together these used 15 vCPU-hours."]}}